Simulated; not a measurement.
{"formula": "Zr3FeAl3Ge2", "space_group": "P-62m", "property": "relaxed structure and formation energy", "method": {"name": "r²SCAN", "program": "dft", "known_error": "On magnetic metals in our tests, it missed measured formation enthalpies by 0.08 eV per atom and volumes by 2% on average."}, "notes": ["A learned potential took the relaxation's first steps, and DFT finished it. No distortion of lower symmetry was looked for, except any that an order of spins or orbitals brings, so the crystal may be unstable against one.", "The hull is built from a list of measured and predicted phases of these elements, in the same method. Most of those were relaxed by a learned potential and then loosely by DFT, which in a few left the potential's cell as it was.", "In our tests the cohesive energies of 22 transition metals missed by 0.4 eV per atom on average, and a compound carries its elements' errors in proportion.", "The states at the Fermi level are averaged over about 0.1 eV.", "Our list of phases has no other structure of this formula, so none was compared.", "r²SCAN puts the magnetic metals Cr, Fe and Co too low in energy beside many of their compounds, so one that has been made can seem unstable, most of all where that element is among its competing phases. In our tests, the formation energies of CoSb, Co₂P, Zr₂Co, HfCo₂, FeGe, FeSi and Cr₃Si lay about 0.1 to 0.2 eV per atom above measured ones, but those of Pt's alloys with Cr or Fe (CrPt₃, FePt, FePt₃ and Fe₃Pt) lay about as far below.", "r²SCAN can give a metal moments that are too large, or that the real one lacks, and can choose the wrong order."], "structure": {"cell": {"a": 6.686, "c": 3.955}, "sites": [["Zr", "3f", 0.3967, 0, 0], ["Fe", "1a", 0, 0, 0], ["Al", "3g", 0.7688, 0, 0.5], ["Ge", "2d", "1/3", "2/3", 0.5]], "relaxed_in": "r²SCAN", "before_relaxation": {"source": "a calculated one from the Alexandria database", "space_group": "P-62m", "cell": {"a": 6.713, "c": 3.957}, "sites": [["Zr", "3f", 0.3918, 0, 0], ["Fe", "1a", 0, 0, 0], ["Al", "3g", 0.7677, 0, 0.5], ["Ge", "2d", "1/3", "2/3", 0.5]]}}, "values": {"formation_energy_eV_per_atom": -0.622, "energy_above_hull_meV_per_atom": 41, "cohesive_energy_eV_per_atom": 5.1, "band_gap_eV": 0.0, "states_at_fermi_level_per_eV_per_atom": 0.46, "unenhanced_sommerfeld_coefficient_mJ_per_K2_per_mol_of_atoms": 1.09, "density_g_per_cm3": 6.03, "volume_Å3_per_atom": 17.01, "magnetic_order": "antiferromagnetic", "kind_of_order_is_decided_in_this_method": true, "net_moment_μB_per_formula_unit": 0.0, "dimensions_of_bonding": 3, "is_polar": false, "nearest_neighbours_Å": {"Fe–Al": 2.51, "Al–Ge": 2.64, "Zr–Fe": 2.65}, "neighbours": {"Zr": "1 Fe at 2.65 Å, 4 Ge at 2.85 Å, 6 Al (4 at 3.04 and 2 at 3.18 Å) and 4 Zr at 3.55 Å", "Fe": "6 Al at 2.51 Å and 3 Zr at 2.65 Å", "Al": "2 Fe at 2.51 Å, 2 Ge at 2.64 Å, 2 Al at 2.68 Å and 6 Zr (4 at 3.04 and 2 at 3.18 Å)", "Ge": "3 Al at 2.64 Å and 6 Zr at 2.85 Å"}, "shortest_distances_of_other_pairs_Å": {"Ge–Ge": 3.86, "Fe–Fe": 3.95}, "lowest_mixture_of_other_formulas": [{"formula": "Zr5Ge4", "space_group": "P4_12_12", "share_of_atoms": 0.417, "formation_energy_eV_per_atom": -0.921, "structure_is_from": "the Materials Project"}, {"formula": "ZrFe4Al8", "space_group": "I4/mmm", "share_of_atoms": 0.361, "formation_energy_eV_per_atom": -0.379, "structure_is_from": "the Materials Project"}, {"formula": "ZrAl3", "space_group": "I4/mmm", "share_of_atoms": 0.148, "formation_energy_eV_per_atom": -0.525, "structure_is_from": "the Materials Project"}, {"formula": "ZrGe", "space_group": "Pnma", "share_of_atoms": 0.074, "formation_energy_eV_per_atom": -0.875, "structure_is_from": "the Materials Project"}], "energy_above_that_mixture_meV_per_atom": 41}, "notes_on_the_results": {"notes": ["The formation energy is relative to ω-Zr (lower in r²SCAN than its usual form), ferromagnetic bcc Fe, fcc Al and diamond Ge."]}, "run_times": {"relaxation_and_ground_state": ["The learned potential PET-OMat, first guess at the structure, which DFT may not use (9 atoms): 9 s on 4 vCPUs (AMD EPYC).", "r²SCAN single point, 7 runs (9 atoms): from 20 s (360 k-points, light settings) to 3.7 min (832 k-points, spin-polarised) on 4 vCPUs, summing to 11 min.", "r²SCAN single point, 13 runs (spin-polarised): from 24 s (18 atoms, 180 k-points, light settings) to 9.7 min (36 atoms, 256 k-points) on 16 vCPUs, summing to 32 min.", "r²SCAN relaxation, 6 runs (spin-polarised): from 99 s (9 atoms, 243 k-points, 6 steps) to 20 min (36 atoms, 80 k-points, 5 steps) on 16 vCPUs, summing to 33 min.", "r²SCAN single point with band energies, 2 runs (18 atoms, 512 k-points, bands at 150 k-points, spin-polarised): 3.8 to 5.8 min each on 16 vCPUs.", "Together these used 21 vCPU-hours."]}}